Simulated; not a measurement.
{"formula": "Sc5BiSb4", "space_group": "Immm", "property": "orbital make-up of the electronic states", "method": {"name": "r²SCAN+rVV10, with Löwdin's projections of the states", "program": "our DFT code", "known_error": "In our tests on 61 crystals, our DFT code and VASP agreed within 0.05 eV on a centre and 1 point on a share nine times in ten, but another choice of orbitals often changes a share by 10 to 60% of itself, and typically moves a centre by 0.1 eV, or by 0.3 for an early metal's d and 0.7 for a metal's p."}, "notes": ["Our DFT code projects the states on free atoms' orbitals, made orthogonal by Löwdin's method, and our own script averages over energy, so counts and shares are approximate.", "A shell's centre is the mean energy of the middle 80% of its filled states, over all its element's atoms, and its marks are the means around their 10% and 90% points. Its count includes its share of the bonds, so a formally empty shell has one too.", "Energies are from the Fermi level, and states are counted down to −17 eV. A shell may have gaps between its marks, so its centre is a mean and needn't be a level. Weight in a distant band can pull a mark far out, and the centre too.", "Densities of states are of both spins, and are converged to about 5%, except beside narrow peaks and in dips. Those at the Fermi level are averaged over about 0.1 eV, so beside a steep edge they take in its tail.", "The rest of the states lies in shells that aren't named, such as most elements' outer s, or in no orbital, as between the atoms. Most metals' empty p shells aren't projected on, so their neighbours' counts and shares take in part of that weight.", "The d shell of Sc is wide enough to take in part of the neighbours' states, so its weight in the filled states and at the Fermi level can be too high.", "These states are calculated without spin–orbit coupling, which would split Bi 6p and Sb 5p."], "structure": {"cell": {"a": 4.162, "b": 5.887, "c": 20.79}, "sites": [["Sc", "2a", 0, 0, 0], ["Sc", "4i", 0, 0, 0.1994], ["Sc", "4i", 0, 0, 0.3973], ["Bi", "2d", 0.5, 0, 0.5], ["Sb", "4j", 0.5, 0, 0.0999], ["Sb", "4j", 0.5, 0, 0.2989]], "relaxed_in": "r²SCAN+rVV10", "starting_structure": "a calculated one from the Alexandria database"}, "values": {"filled_shells": {"Sc 3d": {"electrons_per_atom": 1.8, "centre_eV": -2.19, "lower_mark_eV": null, "upper_mark_eV": -0.9}, "Bi 6s": {"electrons_per_atom": 1.7, "centre_eV": -11.05, "lower_mark_eV": -11.5, "upper_mark_eV": -9.5}, "Bi 6p": {"electrons_per_atom": 4.0, "centre_eV": -2.42, "lower_mark_eV": -4.1, "upper_mark_eV": -1.1}, "Sb 5s": {"electrons_per_atom": 1.6, "centre_eV": -9.39, "lower_mark_eV": -10.0, "upper_mark_eV": -8.1}, "Sb 5p": {"electrons_per_atom": 4.0, "centre_eV": -2.56, "lower_mark_eV": -4.1, "upper_mark_eV": -1.3}}, "states_at_the_fermi_level_per_eV_per_atom": 0.15, "mean_states_per_eV_per_atom_in_ranges_from_the_fermi_level": {"−1.5 to 0 eV": 0.37, "−0.3 to 0 eV": 0.14, "0 to 0.3 eV": 0.17, "0 to 1.5 eV": 0.54}, "shares_at_the_fermi_level_percent": {"Sc 3d": 68, "Sb 5p": 21, "Bi 6p": 7, "the rest": 4}, "states_at_the_fermi_level_per_eV_per_atom_of_its_element": {"Sc 3d": 0.2, "Bi 6s": 0.001, "Bi 6p": 0.096, "Sb 5s": 0.001, "Sb 5p": 0.077}}, "ground_state": {"method": "r²SCAN+rVV10", "program": "our DFT code", "energy_above_hull_meV_per_atom": 4, "magnetic_order": "none"}, "notes_on_the_results": {"notes": ["Part of Sc 3d lies far down, among the s bands, which pull its lower mark down to −6.2 eV, so that isn't given as a value.", "Within 1.5 eV of the Fermi level the density of states, per eV and atom and averaged over about 0.1 eV, is highest (1.31) at the upper end of that range. Within 1.5 eV of the Fermi level it is lowest (0.13) at −0.25 eV."]}, "run_times": {"this_property": ["Our DFT code, r²SCAN+rVV10 single point with density of states (10 atoms, 9×9×9 k-mesh, 16×16×16 k-mesh for the density of states): 85 s on 16 vCPUs (AMD EPYC)."]}}